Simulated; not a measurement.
{"step": "Co(CH2CHCH2)(CO)3* → Co(CH2CHCH2)(CO)2* + CO*", "covered_by": "Co*, 9 in the cell, or 6.1 a nm²", "face": "CoSi₂(111)", "about": "Part of a network of reactions for the thermal atomic layer deposition of CoSi2 on itself. The slab was cut from the crystal at rev-vdW-DF2's lattice (a = 5.349 Å), and is 10.7 Å thick, with its lowest 50% of atoms held and Si outermost. In rev-vdW-DF2 it had the lowest surface energy of 18 endings of 9 low-index faces that aren't polar, each in its smallest cell, at chemical potentials midway between those of the film's equilibria with its two neighbouring solids. In rev-vdW-DF2's tests of this slab with Cl, CO and an adatom, a finer k-mesh than the energies' moved an energy of adsorption by up to 0.02 eV (1.6%), a wider cell (where the site was the same) by 0.01 eV (1.2%), and more held layers by 0.09 eV (7.5%), where the percentages are of those energies' mean size.", "method": "Plane-wave PAW DFT in our DFT code. rev-vdW-DF2 made the structures and vibrations, from starts that learned potentials proposed, and r²SCAN+rVV10, optB88-vdW and RPBE are single points on those structures. optB88-vdW is close kin to rev-vdW-DF2, so their agreement shows little. RPBE has no dispersion, so it binds large fragments too weakly, to the slab and to each other. A star marks what is adsorbed. Energies are electronic, with no zero-point energy unless they say so. PET-MAD ran with D3 dispersion. The slab is Co48Si96, with its lowest 72 atoms held, in a cell of 1.49 nm² by 27.5 Å, with a dipole correction. Its k-mesh is 2×2 shifted for structures and 3×3 shifted for energies, which are extrapolated from a Gaussian smearing of 0.2 eV. Each energy had a search for lower electronic states. rev-vdW-DF2's also tested for a magnet, and the other methods have spin only where it found one. But r²SCAN+rVV10, which favours magnets, was tried with spin on this layer in any case. In a bond or a structure the slab's atoms are marked (s) and the layer's (l), and z is from the slab's highest atom under the layer alone. Atoms count as bonded within 1.22 times the sum of their covalent radii plus 0.1 Å, and hollows of different stacking aren't told apart. Wavenumbers are with the slab held still, so by the reduced mass the stretch of a bond to one of its atoms is too low, by up to about half where that atom is much the lighter. The layer is held still too, so the stretch of a heavy atom's bond to one of its light atoms can be several times too low. The layer serves as the surface. Its atoms stay near their places in the lowest arrangement found in which all touch the slab, and none of the slab's moves by over about 1.8 Å. Each energy is taken against that layer alone. Whatever the equation names is added to the whole layer. Whether such a layer would form, or last at a process's temperature, isn't tested here. Each reactant and product is at its lowest found, in a cell of its own with the whole layer.", "the_layer_alone_in_rev-vdW-DF2": {"copies_by_their_bonds": {"Co to 3 Co and 4 Si": 9}}, "search": "The learned potential PET-MAD began 18 scans and 40 guesses with the bonds half made, and refined the lowest. Another search began from a low pose of Co(CH2CHCH2)(CO)3* that DFT had relaxed, and DFT also tried pulling that apart. DFT tried only the lowest few paths, and a lower one may exist. Moves between sites are taken to be faster than the step.", "known_errors": ["Against 15 barriers of small molecules on Ru, Rh, Ir and NiAl, derived from measurements (three are those of functionals that match molecular beams, one of them RPBE), the mean absolute error was 0.41 eV (46% of the mean size) in rev-vdW-DF2, 0.50 (55%) in r²SCAN+rVV10, 0.35 (39%) in optB88-vdW and 0.16 (18%) in RPBE. On average rev-vdW-DF2 put the 7 from the gas 0.56 eV (77%) too low, the 5 splittings on the surface 0.29 eV (31%) too low and the 3 recombinations 0.28 eV (22%) too high. In rev-vdW-DF2, 29 differences between them of over 0.2 eV (0.87 on average) were 58% off, and 86% had the right sign. So rev-vdW-DF2 missed our pass mark (0.2 eV and 25%, with differences under 50% off and 85% right in sign). RPBE met it. Trends between faces are barely tested. No measured case had a halogen, a precursor or a large ligand, or was on Mo or a silicide.", "In all 26 whole reactions that were checked against tabulated enthalpies (of metal halides, carbonyls and RuO₄), all four methods put the way from the gaseous precursor to the film too far uphill, by a mean 1.6 to 1.9 eV a molecule (47% to 57% of the mean size). Their spread doesn't show this error, and how it's shared among the steps is unknown.", "That check is of clean faces. Among spectators only two values were checked, water's binding among O on Ru and CO's barrier to burning among O on Rh (with 0.44 of a layer, against the measured 0.5), and the mean absolute error was 0.18 eV (20% of the mean size) in rev-vdW-DF2, 0.33 (37%) in r²SCAN+rVV10, 0.18 (21%) in optB88-vdW and 0.27 (30%) in RPBE. These are too few for a pass.", "A lower arrangement may exist. A fragment that is no step's reactant has seldom had such a start.", "Of 161 random states and tops on covered faces, a search twice as long from another seed found one lower by over 0.1 eV for 29 (18%), by 1.12 eV at most, and only a higher one for 25. It found one for 1 of the 2 that had none.", "In 14 random cases with no spin in the narrower cells, VASP's r²SCAN+rVV10 gave the saddles' heights over their two ends within 0.008 eV of this program's on average (1.0% of their mean size), and 0.04 eV at worst."], "outcome": "The top is a saddle that was converged on DFT's forces, with a negative curvature along its mode. DFT relaxations from its two sides gave the structures before and after it. Those could stop at 0.05 eV/Å, so either may be a shelf and no true minimum.", "top_above_the_reactants_eV": {"covered": {"r²SCAN+rVV10": 0.79, "optB88-vdW": 0.58, "RPBE": 0.62}, "clean": {"rev-vdW-DF2": 0.27, "r²SCAN+rVV10": 0.1, "optB88-vdW": 0.43, "RPBE": 0.84}}, "top_above_the_free_molecule_eV": {"covered": {"r²SCAN+rVV10": -2.2, "optB88-vdW": -2.19, "RPBE": -0.43, "signs": "agree"}, "clean": {"rev-vdW-DF2": -0.29, "optB88-vdW": -0.26, "RPBE": 1.13}}, "rise_of_the_top_from_the_clean_face_eV": {"r²SCAN+rVV10": -1.68, "optB88-vdW": -1.94, "RPBE": -1.56, "signs": "agree"}, "rates": {"about": "By transition-state theory, at kT/h over the highest in free energy of the top and the two sides, with no tunnelling, diffusion or count of equivalent paths. Where two fragments meet, a constant is per site, and is to be multiplied by both coverages. The adsorbate's atoms vibrate harmonically on a rigid slab, with imaginary modes and those under 50 cm⁻¹ raised to that, which understates the entropy of what is loosely bound. They leave out the layer's own vibrations and the entropy of its arrangements. The products apart have no energy here, so no rise to them is counted.", "°C": [200, 300, 400], "forward": {"rev-vdW-DF2_zero_point_change_to_the_top_eV": 0.0, "rev-vdW-DF2_prefactor_over_the_top_at_300_°C_per_s": "1.6e+12", "log10_rate_constant_per_s": {"rev-vdW-DF2": [6.7, 7.6, 8.3], "r²SCAN+rVV10": [3.7, 5.2, 6.3], "optB88-vdW": [6.0, 7.1, 7.9], "RPBE": [5.6, 6.7, 7.6], "range": [3.0, 2.4, 2.0], "range_without_RPBE": [3.0, 2.4, 2.0]}}, "from_the_gas": {"about": "Of an ideal gas that is trapped at every collision, and then either leaves or takes this step, on 15 sites a nm².", "collisions_per_site_and_s_at_10_Pa": [6000.0, 5400.0, 5000.0], "log10_chance_per_collision": {"rev-vdW-DF2": [0.0, 0.0, 0.0], "r²SCAN+rVV10": [0.0, 0.0, 0.0], "optB88-vdW": [0.0, 0.0, 0.0], "RPBE": [-2.0, -2.8, -3.2], "range": [2.0, 2.8, 3.2], "range_without_RPBE": [0.0, 0.0, 0.0]}}}, "in_rev-vdW-DF2": {"apart": {"Co(CH2CHCH2)(CO)3*": "Co to 3 Co and 1 Si; C to 1 Co (×4)"}, "along_the_path": {"before": {"eV_against_the_top_on_the_structures_mesh": -0.08, "parting_Co1–C14_Å": 2.03, "bonded": "Co to 2 Co and 1 Si; C to 1 Co (×3); O to 1 Co"}, "top": {"eV_against_the_top_on_the_structures_mesh": 0.0, "parting_Co1–C14_Å": 2.58, "bonded": "Co to 2 Co and 1 Si; C to 1 Co (×4)"}, "after": {"eV_against_the_top_on_the_structures_mesh": -0.94, "parting_Co1–C14_Å": 3.41, "bonded": "Co to 4 Co and 1 Si; C to 1 Co (×5)"}}, "at_the_top": {"bonds_to_the_slab_Å": {"Co1–Si(s)": [2.42], "Co1–Co(l)": [2.42, 2.54], "C2–Co(l)": [2.04], "C5–Co(l)": [2.34], "C10–Co(l)": [1.95], "C14–Co(l)": [1.75]}, "own_bonds_Å": {"Co1–C5": 2.2, "C2–C5": 1.44, "Co1–C7": 2.03, "C5–C7": 1.43, "Co1–C10": 1.88, "C10–O11": 1.2, "Co1–C12": 1.75, "C12–O13": 1.16, "C14–O15": 1.16}, "bader_charge_e": -0.72, "bader_charges_e": {"Co1": 0.46, "C2": -0.14, "C5": -0.12, "C7": -0.09, "C10": 0.64, "O11": -1.09, "C12": 0.84, "O13": -1.12, "C14": 0.86, "O15": -1.12}, "work_function_eV": {"the_layer_alone": 4.77, "with_it": 4.85}, "wavenumbers_cm-1": "50i 52 65 83 87 94 100 114 154 164 177 194 311 333 368 394 407 420 428 445 454 461 492 501 524 719 811 906 927 939 964 992 1174 1192 1362 1432 1466 1682 1925 1946 2971 3016 3034 3040 3112", "structure_Å": "Co1 0.00 0.00 1.82; C2 2.19 1.99 2.08; H3 1.50 2.81 2.31; H4 3.23 2.31 2.10; C5 1.87 0.73 2.70; H6 2.65 -0.04 2.69; C7 0.79 0.53 3.61; H8 0.84 -0.32 4.30; H9 0.29 1.41 4.03; C10 -1.01 1.58 1.96; O11 -1.52 2.47 2.58; C12 0.25 -1.67 2.28; O13 0.45 -2.71 2.75; C14 -2.43 -0.89 1.92; O15 -3.07 -0.80 2.88; Si(s) 0.73 -1.10 -0.21; Co(l) -1.62 -1.10 0.38; Co(l) 1.87 0.92 0.37; Co(l) -1.42 2.59 0.34"}}, "notes": ["Co(CH2CHCH2)(CO)3* is bound differently on the clean face (no bond to the slab), so the two faces' values are of unlike states."], "doubts": ["Some of these results are doubtful; see the notes after them."], "notes_on_the_results": {"doubts": ["Co(CH2CHCH2)(CO)3* has a moment in r²SCAN+rVV10 that differs from rev-vdW-DF2's by over 2 μB, so that energy may include the slab's own magnetism.", "Co(CH2CHCH2)(CO)3* is 0.44 eV higher in rev-vdW-DF2 in the lowest pose found with no bond past the usual limit.", "The top has a moment in r²SCAN+rVV10 that differs from rev-vdW-DF2's by over 2 μB, so that energy may include the slab's own magnetism.", "The layer alone has a moment in r²SCAN+rVV10 that differs from rev-vdW-DF2's by over 2 μB, so that energy may include the slab's own magnetism."]}, "run_times": ["a search for a fragment's layers with the learned potential PET-MAD (179 atoms): 6,278 s on 16 vCPUs (AMD EPYC).", "anneals by molecular dynamics, and relaxations with a learned potential, and not DFT (153 atoms): 101 s on one shared H100.", "relaxations with a learned potential, and not DFT (153 atoms): 1 s on one shared H100.", "rev-vdW-DF2 relaxation of a slab in our DFT code, 4 runs (153 atoms): 255 to 503 s each on 16 vCPUs (AMD EPYC, Intel Xeon).", "rev-vdW-DF2 single point on a slab in our DFT code, with a search for lower electronic states, 2 runs (153 atoms): 104 to 1,539 s each on 16 vCPUs (Intel Xeon).", "a search for a fragment's poses with the learned potential PET-MAD (168 atoms): 4,199 s on 16 vCPUs (AMD EPYC).", "a search for a step's saddles with the learned potential PET-MAD, 2 runs (168 atoms): 2,572 to 3,581 s each on 16 vCPUs (AMD EPYC, Intel Xeon).", "rev-vdW-DF2 search for a saddle and its ends in our DFT code, with the learned potential PET-MAD choosing the steps, 3 runs (168 atoms): 2,704 to 14,145 s each on 16 vCPUs (AMD EPYC, Intel Xeon).", "r²SCAN+rVV10 single point on a slab in our DFT code, with a search for lower electronic states, 2 runs (153 to 168 atoms): 293 to 1,046 s each on 16 vCPUs (AMD EPYC, Intel Xeon).", "optB88-vdW single point on a slab in our DFT code, with a search for lower electronic states, 2 runs (153 to 168 atoms): 166 to 204 s each on 16 vCPUs (Intel Xeon).", "RPBE single point on a slab in our DFT code, with a search for lower electronic states, 2 runs (153 to 168 atoms): 80 to 85 s each on 16 vCPUs (AMD EPYC).", "r²SCAN+rVV10 single point on a slab in our DFT code, with a search for lower electronic states, 2 runs (153 to 168 atoms): 597 to 1,065 s each on 32 vCPUs (AMD EPYC).", "a run of our DFT code that needed more memory (168 atoms): 1,124 s on 16 vCPUs (Intel Xeon).", "rev-vdW-DF2 single point on a slab in our DFT code, with a search for lower electronic states (168 atoms): 685 s on 32 vCPUs (AMD EPYC).", "rev-vdW-DF2 force constants of an adsorbate by finite differences in our DFT code, 3 runs (168 atoms): 1,305 to 3,058 s each on 16 vCPUs (Intel Xeon)."]}